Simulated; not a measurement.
{"formula": "K5AmO5", "space_group": "C2/m", "property": "Bader charges", "method": {"name": "r²SCAN, with Bader's analysis of the density", "program": "our DFT code", "known_error": "In our tests on over 100 crystals, our DFT code's and VASP's mean charges of an element differed by 0.01 e in the median, and by about 0.3 e at most, in perchlorates, where our DFT code's match a calculation with all the electrons."}, "notes": ["Sites are numbered by element in the order of the structure's list, and are given only where an element's atoms differ by 0.05 e or more.", "A Bader charge is not an oxidation state: in a salt it's usually smaller, and in an alloy it also counts how the atoms share the space.", "Our own script averages the atoms' charges, and gives any maximum of the density on a bond between two like atoms of a non-metal or metalloid to those atoms.", "The values leave out spin–orbit coupling.", "The remaining notes are on the crystal's structure and ground state.", "Nearly all the compounds of Am from which the hull is built are copies of like elements' compounds, so a missing competing phase is likelier than usual.", "A partly filled 5f shell has several states in r²SCAN, and a calculation can end in one that is up to 0.1 eV per atom above the lowest, with another gap and another ranking of the magnetic orders. In our tests against measurement, r²SCAN bound trivalent americium too weakly, by about 0.8 eV for each Am atom, and tetravalent by 0.4. So it can make americium divalent where it really isn't.", "r²SCAN puts the filled 5f levels of americium too high and the empty ones too low, so the real gap may be much wider than r²SCAN's, as it was by 1.5 to 2 eV in our tests of three dioxides.", "r²SCAN can choose the wrong magnetic order, or give one to a crystal that really has none."], "caution": "The crystal's structure or ground state is in some doubt; see the notes after the results.", "structure": {"cell": {"a": 12.193, "b": 4.999, "c": 7.247, "beta": 109.66}, "sites": [["K", "2a", 0, 0, 0], ["K", "4i", 0.3049, 0, 0.1903], ["K", "4i", 0.3272, 0, 0.6569], ["Am", "2c", 0, 0, 0.5], ["O", "2d", 0, 0.5, 0.5], ["O", "4i", 0.1261, 0, 0.3654], ["O", "4i", 0.1326, 0, 0.7793]], "relaxed_in": "r²SCAN", "starting_structure": "a guess, made by putting other elements into a known structure and scaling its cell"}, "values": {"mean_charges_e": {"K": 0.81, "Am": 2.34, "O": -1.27}, "charges_of_unlike_sites_e": {"O1": -1.34, "O2": -1.24, "O3": -1.28}, "mean_basin_volumes_Å3": {"K": 19.9, "Am": 15.9, "O": 17.2}}, "ground_state": {"method": "r²SCAN", "program": "our DFT code", "energy_above_hull_meV_per_atom": 13, "magnetic_order": "antiferromagnetic"}, "notes_on_the_results": {"notes": ["The basins leave out 3% of the cell, where the density is under 0.001 electrons per bohr³.", "The remaining notes are on the crystal's structure and ground state.", "The ground state's moments on americium are the spins alone, without the orbital moments that spin–orbit coupling brings. The real moments on americium, and their order, may be quite different, or they may vanish."]}, "run_times": {"this_property": ["Our DFT code, r²SCAN single point with Bader charges (22 atoms, 120 k-points, spin-polarised): 94 s on 16 vCPUs (Intel Xeon)."]}}